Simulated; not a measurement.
{"formula": "AgCrIO6", "space_group": "P-31c", "property": "relaxed structure and formation energy", "method": {"name": "r²SCAN", "program": "our DFT code", "known_error": "On oxides and halides in our tests, it missed measured formation enthalpies by 0.07 eV per atom and volumes by 1% on average. Its competing phases and elements may have used any of our builds. Put on one zero, their energies agreed within 0.13 meV per atom in nine of ten, but about one magnetic run in fifty ended in another state."}, "notes": ["A learned potential took the relaxation's first steps, and DFT finished it. No distortion of lower symmetry was looked for, except any that an order of spins or orbitals brings, so the crystal may be unstable against one.", "The values with spin–orbit coupling rest on a further run, with no atom moved and the spins started along c. All the others leave it out. In our tests on six compounds, our DFT code and VASP differed by 0.01 eV per atom on average in the coupling's effect on the formation energy.", "The hull is built from a list of measured and predicted phases of these elements, in the same method. Most of those were relaxed by a learned potential and then loosely by DFT, which in a few left the potential's cell as it was.", "In our tests the cohesive energies of 22 transition metals missed by 0.4 eV per atom on average, and a compound carries its elements' errors in proportion.", "Our list of phases has no other structure of this formula, so none was compared.", "Without a U, r²SCAN can turn an insulating oxide or halide with moments into a metal.", "r²SCAN can give a metal moments that are too large, or that the real one lacks, and can choose the wrong order."], "caution": "Some of these results are doubtful; see the notes after them.", "values": {"formation_energy_eV_per_atom": -0.864, "energy_above_hull_meV_per_atom": 66, "cohesive_energy_eV_per_atom": 3.6, "band_gap_eV": 0.0, "states_at_fermi_level_per_eV_per_atom": 0.25, "unenhanced_sommerfeld_coefficient_mJ_per_K2_per_mol_of_atoms": 0.58, "density_g_per_cm3": 5.74, "volume_Å3_per_atom": 12.3, "magnetic_order": "ferromagnetic", "kind_of_order_is_decided_in_this_method": true, "net_moment_μB_per_formula_unit": 2.0, "formation_energy_with_spin_orbit_eV_per_atom": -0.854, "band_gap_with_spin_orbit_eV": 0.0, "states_at_fermi_level_with_spin_orbit_per_eV_per_atom": 0.25, "dimensions_of_bonding": 3, "is_polar": false, "nearest_neighbours_Å": {"I–O": 1.9, "Cr–O": 1.94, "Ag–O": 2.38}, "neighbours": {"Ag": "6 O at 2.38 Å [AgO₆ octahedron]", "Cr": "6 O at 1.94 Å [CrO₆ octahedron, angles 79 to 97°]", "I": "6 O at 1.90 Å [IO₆ octahedron, angles 81 to 97°]", "O": "1 I at 1.90 Å, 1 Cr at 1.94 Å (I–O–Cr 100°) and 1 Ag at 2.38 Å"}, "shortest_distances_of_other_pairs_Å": {"Ag–Cr": 3.84}, "lowest_mixture_of_other_formulas": [{"formula": "AgI3O8", "space_group": "I-4", "share_of_atoms": 0.444, "formation_energy_eV_per_atom": -0.266, "structure_is_from": "the Materials Project"}, {"formula": "Ag2Cr2O7", "space_group": "P-1", "share_of_atoms": 0.306, "formation_energy_eV_per_atom": -1.38, "structure_is_from": "the Materials Project"}, {"formula": "AgCr3O8", "space_group": "C2/m", "share_of_atoms": 0.222, "formation_energy_eV_per_atom": -1.752, "structure_is_from": "the Materials Project"}, {"formula": "O2", "space_group": "C2/m", "share_of_atoms": 0.028, "formation_energy_eV_per_atom": -0.028, "structure_is_from": "the Materials Project"}], "energy_above_that_mixture_meV_per_atom": 66}, "structure": {"cell": {"a": 5.088, "c": 9.877}, "sites": [["Ag", "2b", 0, 0, 0], ["Cr", "2c", "1/3", "2/3", 0.25], ["I", "2d", "2/3", "1/3", 0.25], ["O", "12i", 0.0057, 0.3799, 0.6424]], "relaxed_in": "r²SCAN", "before_relaxation": {"source": "a calculated one from the Alexandria database", "space_group": "P-31c", "cell": {"a": 5.19, "c": 9.818}, "sites": [["Ag", "2b", 0, 0, 0], ["Cr", "2c", "1/3", "2/3", 0.25], ["I", "2d", "2/3", "1/3", 0.25], ["O", "12i", 0.0109, 0.3783, 0.6406]]}}, "notes_on_the_results": {"notes": ["The states at the Fermi level are averaged over about 0.1 eV. Its bands overlap so little that this average may be what gives it most of them, so they and the Sommerfeld coefficient are only rough.", "Through its 6 O, Ag shares corners with 6 Cr and 6 I. Through its 6 O, Cr shares edges with 3 I, and corners with 6 Ag. Through its 6 O, I shares edges with 3 Cr, and corners with 6 Ag.", "The formation energy is relative to fcc Ag, antiferromagnetic bcc Cr, solid I₂ and O₂ molecules.", "The relaxed crystal is itself among the listed phases, one from Alexandria.", "A distortion to a lower symmetry strains the crystal by up to 2.1% and shifts atoms by up to 0.10 Å, which is averaged out in the structure that is given. Before that averaging, Cr has 6 O (2 at 1.91 and 4 at 1.95 Å).", "It has no gap, as the valence and conduction bands overlap, by at least 0.09 eV.", "With spin–orbit coupling it has no gap, as the valence and conduction bands, of both spins together, overlap by at least 0.09 eV. Without it there is none, as they overlap by at least 0.09 eV. The two overlaps come from different k-points, so a change in them needn't all be the coupling's."]}, "run_times": {"relaxation_and_ground_state": ["The learned potential PET-OMat, first guess at the structure, which DFT may not use (18 atoms): 9 s on 4 vCPUs (AMD EPYC).", "Our DFT code, r²SCAN single point (18 atoms, 48 k-points, spin-polarised): 48 s on 4 vCPUs (Intel Xeon).", "Our DFT code, r²SCAN relaxation, 9 runs (spin-polarised): from 29 s (18 atoms, 256 k-points, 6 steps) to 2.5 min (18 atoms, 180 k-points, 11 steps) on 16 vCPUs, summing to 15 min.", "Our DFT code, r²SCAN single point, 9 runs (18 atoms, light settings): from 9 s (108 k-points) to 27 s (108 k-points, spin-polarised) on 4 vCPUs (Intel Xeon), summing to 2.8 min.", "Our DFT code, r²SCAN single point, 24 runs (spin-polarised): from 5 s (18 atoms, 75 k-points, light settings) to 2.4 min (36 atoms, 128 k-points) on 16 vCPUs, summing to 9.2 min.", "Our DFT code, r²SCAN single point with band energies, 5 runs (18 atoms, 432 k-points, spin-polarised): from 18 s (bands at 30 k-points) to 73 s (bands at 310 k-points) on 16 vCPUs, summing to 4.5 min.", "Our DFT code, r²SCAN single point with density of states (18 atoms, 108 k-points, 864-point k-mesh for the density of states, spin-polarised): 26 s on 16 vCPUs (Intel Xeon).", "Our DFT code, r²SCAN+SOC single point with density of states (18 atoms, 108 k-points, 864-point k-mesh for the density of states): 2.7 min on 16 vCPUs (Intel Xeon).", "Our DFT code, r²SCAN+SOC single point with band energies (18 atoms, 108 k-points, bands at 19 k-points): 50 s on 16 vCPUs (Intel Xeon).", "Together these used 9.1 vCPU-hours."]}}